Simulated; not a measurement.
{"formula": "Zn4Se3S", "space_group": "R3m", "property": "pair of antisites", "of": {"defect": "S and Se on each other's sites", "charge": 0}, "method": {"name": "r²SCAN supercell, relaxed in a fixed cell", "program": "dft", "known_error": "It wasn't checked against measurement; in our tests larger cells changed it by up to 0.52 eV, and may change it by more where the two atoms aren't neighbours or leave their sites."}, "notes": ["Two nearby atoms of unlike elements, from among S and Se, were exchanged in a supercell of 64 atoms that repeats every 10.5 Å, and all atoms were relaxed in the fixed cell.", "Only the neutral defect was calculated, though in a crystal with a gap a charged one may cost less.", "An element's sites are numbered in the order in which the structure lists them.", "The remaining notes are on the crystal's structure and ground state.", "The gap in r²SCAN is typically 20 to 30% too narrow, by our tests."], "values": {"energy_to_exchange_two_nearby_atoms_eV": -0.08}, "structure": {"cell": {"a": 3.957, "c": 38.791}, "sites": [["Zn", "3a", 0, 0, 0], ["Zn", "3a", 0, 0, 0.2482], ["Zn", "3a", 0, 0, 0.4966], ["Zn", "3a", 0, 0, 0.7448], ["Se", "3a", 0, 0, 0.3114], ["Se", "3a", 0, 0, 0.5598], ["Se", "3a", 0, 0, 0.8081], ["S", "3a", 0, 0, 0.0602]], "relaxed_in": "r²SCAN", "starting_structure": "a calculated one from the Alexandria database"}, "ground_state": {"method": "r²SCAN", "program": "dft", "energy_above_hull_meV_per_atom": 9, "magnetic_order": "none"}, "notes_on_the_results": {"notes": ["The cheapest pair is S–Se3 (3.90 Å), whose exchange takes −0.08 eV. Since that is below zero, the crystal is lower with some atoms exchanged than in this order.", "The mean distance to the atoms that were nearest to each site goes from 2.38 to 2.47 Å with Se on S's site (4 Zn) and from 2.44 to 2.35 Å with S on Se3's site (4 Zn).", "The crystal's gap in r²SCAN is 1.91 eV, and the swap leaves no level deep in it, and no free electrons or holes.", "A learned potential (PET-OMat) gave DFT its first guesses, and found no other low minimum by pushing the atoms around this pair, leaving aside any in which it goes back. Also relaxed: S–Se1 (3.92 Å), at the same energy; S–Se2 (6.87 Å), 0.01 eV higher; S–Se2 (6.84 Å), 0.01 eV higher. The relaxation kept any symmetry that the pair has, which may be all that stops its atoms from going back."]}, "run_times": {"this_property": ["The learned potential PET-OMat, relaxations of a supercell with an antisite pair (64 atoms, 4 defect positions): 34 s on 16 vCPUs (AMD EPYC).", "r²SCAN relaxation in a fixed cell, 5 runs (64 atoms, 6 k-points): from 34 s (4 steps) to 39 s (3 steps) on 16 vCPUs (AMD EPYC), summing to 3.1 min.", "r²SCAN single point, 12 runs (64 atoms): from 42 s (6 k-points, spin-polarised) to 89 s (18 k-points) on 16 vCPUs (AMD EPYC), summing to 12 min.", "r²SCAN single point, 2 runs (8 atoms): 12 s (48 k-points) and 22 s (144 k-points) on 4 vCPUs (Intel Xeon 6975P-C).", "Together these used 4.2 vCPU-hours.", "Its runs, timed or not, include those on the perfect crystal."]}}